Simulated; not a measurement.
{"formula": "Cs2NaTiOF5", "space_group": "I4mm", "property": "refractive index and optical absorption", "method": {"name": "r²SCAN by independent particles, moved to HSE06's gap, without excitons, local fields, phonons or spin–orbit coupling", "program": "dft", "known_error": "In our tests on 54 crystals with direct gaps over 1.2 eV, it missed the refractive index measured below the gap by 3% on average, while Abbe numbers were about a quarter too high, and absorption near the edge was often only half the measured."}, "notes": ["The onsets share the error of HSE06's gap. In our tests on 35 oxides of early transition metals to which it gave over 4 eV, HSE06's gap was always wider than the measured one, mostly an edge of absorption, by 1.0 eV on average.", "Coordinates of k are in the reciprocal axes of the conventional cell.", "The remaining notes are on the crystal's structure and ground state.", "In a wide-gap oxide of Ti, V, Nb, Ta, Mo or W, the gap in r²SCAN is typically 0 to 15% below the measured edge of absorption, by our tests."], "caution": "Some of these results are doubtful; see the notes after them.", "structure": {"cell": {"a": 6.206, "c": 8.706}, "sites": [["Cs", "4b", 0, 0.5, 0], ["Na", "2a", 0, 0, 0.2505], ["Ti", "2a", 0, 0, 0.733], ["O", "2a", 0, 0, 0.5382], ["F", "2a", 0, 0, 0.9789], ["F", "8c", 0.2215, 0.2215, 0.7559]], "relaxed_in": "r²SCAN", "starting_structure": "a calculated one from the Open Quantum Materials Database"}, "values": {"refractive_index_at_long_wavelengths": 1.6, "electronic_permittivity": 2.55, "refractive_index_at_589_nm": 1.61, "refractive_index_at_589_nm_by_polarisation": {"across c": 1.57, "along c": 1.69}, "birefringence_at_long_wavelengths": 0.112, "birefringence_at_589_nm": 0.122, "abbe_number": 56, "onset_of_direct_absorption_at_1_per_μm_eV": 5.98, "onset_above_band_gap_eV": 0.04, "onset_of_direct_absorption_at_10_per_μm_eV": 6.85, "direct_absorption_at_589_nm_per_μm": 0, "efficiency_of_an_ideal_solar_cell_0.5_μm_thick_by_direct_absorption_percent": 0.0}, "ground_state": {"method": "r²SCAN", "program": "dft", "energy_above_hull_meV_per_atom": 0, "magnetic_order": "none"}, "notes_on_the_results": {"notes": ["Every transition is moved up by 1.49 eV, which makes the least direct gap 5.94 eV, as in HSE06. That is also its band gap.", "The transition across r²SCAN's least direct gap, at the zone-boundary point k = (0, 0, 1), is weak: its Kane energy 2|p|²/m is 0.02 eV, as a mean over polarisations (0.03 across c and 0.00 along c). That is summed over the 2 transitions within about 0.03 eV of the lowest. The first transition at that point whose mean Kane energy is 1 eV or more lies 0.99 eV higher.", "Some polarisation reaches 1 per μm at 5.96 eV, but from 6.08 to 6.81 eV none does, and only at 6.88 eV do they all. By axis, it is first reached at 5.96 eV across c and 6.81 eV along c. In between, the strongest absorption falls back to 0.00 per μm, at 6.71 eV.", "Up to 13 eV, the mean ε₂, smoothed by 0.1 eV, has 6 peaks, of which the lowest in energy and the most prominent are 3.9 at 7.0 eV, 2.1 at 7.9 eV, 2.6 at 9.7 eV and 3.8 at 11.0 eV.", "A weaker band lies below the main absorption, and the onset at 1 per μm may be either's."]}, "run_times": {"this_property": ["HSE06 single point with band energies (10 atoms, 3×3×3 k-mesh, bands at 4 k-points): 12 s on 16 vCPUs (AMD EPYC).", "r²SCAN single point with independent-particle optics (10 atoms, 5×5×5 k-mesh, 80 bands, k·p interpolation between the k-points): 33 s on 4 vCPUs (AMD EPYC).", "r²SCAN single point with independent-particle optics (10 atoms, 5×5×5 k-mesh, 1 k-point for the optics, 25 empty bands): 11 s on 4 vCPUs (AMD EPYC).", "Together these used 6.1 vCPU-minutes."]}}